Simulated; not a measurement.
{"formula": "K3CeP2S8", "space_group": "P2_1/c", "property": "band gap and magnetic moments under pressure", "method": {"name": "r²SCAN+rVV10, from cells of slightly less and more volume with the shape and atoms relaxed, at 0 K", "program": "dft", "known_error": "In our tests of r²SCAN on nine mostly stiff crystals without moments, the gap's dE/d ln V was on average 1.0 eV from the measured one and its dE/dP 7 meV per GPa, though a soft crystal's error per GPa can be many times that, and those tests say nothing of a magnet's slopes."}, "notes": ["The remaining notes are on the crystal's structure and ground state.", "r²SCAN leaves the 4f electron of trivalent Ce at the Fermi level, which can make an insulator a metal. A partly filled 4f shell has several states in r²SCAN, and a calculation can end in one that is up to 0.1 eV per atom above the lowest.", "r²SCAN+rVV10 can choose the wrong magnetic order, or give one to a crystal that really has none."], "caution": "Some of these results are doubtful; see the notes after them.", "values": {"gap_slope_with_pressure_meV_per_GPa": null, "gap_slope_with_log_volume_eV": null, "least_direct_gap_slope_with_log_volume_eV": null, "log_moment_slope_with_log_volume": null, "hydrostatic_bulk_modulus_GPa": null}, "structure": {"cell": {"a": 9.058, "b": 16.939, "c": 9.397, "beta": 91.15}, "sites": [["K", "4e", 0.1151, 0.2102, 0.3684], ["K", "4e", 0.2293, 0.026, 0.9827], ["K", "4e", 0.3834, 0.7034, 0.6277], ["Ce", "4e", 0.2763, 0.5137, 0.0323], ["P", "4e", 0.0242, 0.6002, 0.775], ["P", "4e", 0.4906, 0.1051, 0.2508], ["S", "4e", 0.04, 0.02, 0.3146], ["S", "4e", 0.0648, 0.6282, 0.5719], ["S", "4e", 0.165, 0.6589, 0.9105], ["S", "4e", 0.1886, 0.1301, 0.6787], ["S", "4e", 0.2901, 0.622, 0.2805], ["S", "4e", 0.3665, 0.1749, 0.1253], ["S", "4e", 0.454, 0.5154, 0.7448], ["S", "4e", 0.4573, 0.1284, 0.463]], "relaxed_in": "r²SCAN+rVV10", "starting_structure": "a measured one from the Crystallography Open Database"}, "ground_state": {"method": "r²SCAN+rVV10", "program": "dft", "energy_above_hull_meV_per_atom": 0, "band_gap_eV": 0.93, "magnetic_order": "ferromagnetic", "kind_of_order_is_decided_in_this_method": false}, "notes_on_the_results": {"notes": ["Under pressure the cell's shape doesn't follow smoothly, so the numbers that follow may be far off, and don't count as results. With 2% less and more volume (steps of 0.02 in ln V), and the shape and atoms relaxed, in the same magnetic order, the pressure changes by +0.42 and −0.38 GPa, which is a bulk modulus of 20.0 GPa. Each 1% of volume changes a by 0.33%, b by 0.23% and c by 0.43%, and the angles too. The r²SCAN+rVV10 gap changes by +24 meV when squeezed and by +32 meV when stretched. Those make no single slope. The squeezed side alone gives a dE/d ln V of −1.22 eV and the stretched side 1.59, and neither counts as a result. The least direct gap changes by +18 meV when squeezed and by +25 meV when stretched. Those make no single slope. The squeezed side alone gives a dE/d ln V of −0.89 eV and the stretched side 1.24, and neither counts as a result. The integral of the spin density's size, which is 0.08 μB per atom, changes by −0.02% when squeezed and by +0.02% when stretched, so d ln m/d ln V is 0.01. The net moment doesn't change.", "In this method a strain lowers the structure's energy, so it is mechanically unstable, and these results are for it with its symmetry kept.", "The remaining notes are on the crystal's structure and ground state.", "The magnetic order is undecided, since the lowest states are too close to rank with confidence.", "Beside the open 4f shell of trivalent Ce, the gap in r²SCAN+rVV10 usually opens at the 4f levels, and one of this size was typically a third of HSE06's in our tests."]}, "run_times": {"this_property": ["r²SCAN+rVV10 relaxation in a fixed cell, with its SCF unconverged, 6 runs (56 atoms, 36 k-points, spin-polarised): 9.8 to 31 min each on 16 vCPUs, summing to 1.9 h.", "r²SCAN+rVV10 relaxation in a fixed cell, 6 runs (56 atoms, 36 k-points, spin-polarised): from 27 min (3 steps) to 2.0 h (11 steps) on 32 vCPUs (Intel Xeon), summing to 6.3 h.", "r²SCAN+rVV10 relaxation in a fixed cell, 3 runs (56 atoms, 36 k-points, spin-polarised, 9 steps): 38 to 71 min each on 16 vCPUs (Intel Xeon), summing to 2.7 h.", "r²SCAN+rVV10 single point with band energies, with its SCF unconverged, 4 runs (56 atoms, 36 k-points, bands at 43 k-points, spin-polarised): 22 to 42 min each on 16 vCPUs (Intel Xeon), summing to 2.1 h.", "r²SCAN+rVV10 single point with band energies, 3 runs (56 atoms, 36 k-points, bands at 43 k-points, spin-polarised): 13 to 24 min each on 32 vCPUs (Intel Xeon), summing to 53 min.", "Together these used 338 vCPU-hours."]}}